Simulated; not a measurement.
{"material": "amorphous N₅₀Ta₃₆Si₁₄", "nominal_atomic_percent": {"N": 50.0, "Si": 14.0, "Ta": 36.0}, "how_its_cells_were_made": "The learned potential PET-MAD-S 1.6 cooled 6 melts of about 100 atoms (starting temperature 3600 to 3900 K) at 79 to 86 K/ps, with its pressure corrected to DFT's, to 45% of their starting temperature, and then to 300 K in a few ps. VASP, in r²SCAN at one k-point, without spin, then relaxed each glass's atoms and volume at 0 K. Springs keep nitrogen atoms from pairing while a cell is hot, so a real melt might lose that nitrogen as gas. So fast a quench leaves more disorder than a real glass has, and the composition may really crystallise or unmix. A quench can leave far fewer Si–N bonds than a sputtered film has.", "cell": "Number 2 of 6. One cell's values scatter about the glass's.", "atoms_in_the_cell": {"N": 50, "Si": 14, "Ta": 36}, "structure": {"method": "A learned potential's quench, relaxed in r²SCAN by VASP.", "cubic_cell_side_angstrom": 10.792, "positions_angstrom": {"N": [[8.36, 6.96, 9.94], [9.42, 1.46, 2.23], [0.69, 8.75, 3.41], [4.39, 7.27, 6.63], [1.28, 7.41, 5.57], [6.65, 3.64, 7.87], [7.87, 7.36, 6.05], [10.34, 2.26, 7.63], [4.59, 6.28, 0.67], [3.97, 4.5, 9.15], [9.79, 0.14, 9.66], [9.03, 6.86, 2.86], [5.96, 6.3, 8.46], [1.53, 9.26, 7.31], [7.25, 3.23, 3.6], [6.88, 4.39, 10.75], [5.05, 2.36, 9.91], [6.84, 7.33, 1.34], [4.8, 4.25, 2.4], [0.01, 5.32, 4.12], [9.72, 0.26, 5.83], [1.54, 3.48, 5.51], [9.54, 3.07, 4.96], [0.67, 7.4, 0.6], [0.71, 6.44, 8.09], [4.12, 2.8, 6.96], [6.44, 9.24, 6.74], [0.86, 0.7, 4.0], [8.77, 9.49, 1.7], [9.03, 4.42, 1.98], [1.99, 5.86, 2.39], [3.11, 7.25, 9.37], [4.31, 6.74, 3.86], [4.31, 10.73, 8.5], [0.71, 10.63, 1.53], [8.03, 10.61, 4.02], [6.22, 8.91, 9.35], [2.11, 10.0, 10.01], [9.06, 9.32, 7.66], [9.49, 2.73, 10.6], [5.15, 4.35, 5.12], [2.41, 1.87, 0.71], [5.82, 1.18, 4.99], [6.62, 8.44, 3.56], [2.72, 5.41, 6.98], [7.11, 1.06, 0.3], [0.64, 3.68, 1.72], [6.9, 0.76, 8.21], [2.08, 0.96, 6.28], [3.25, 2.31, 3.96]], "Si": [[3.6, 9.63, 3.99], [8.94, 6.06, 6.71], [7.94, 8.17, 2.43], [2.92, 2.39, 5.71], [9.9, 4.05, 9.49], [9.83, 2.95, 1.48], [5.87, 10.11, 8.18], [5.79, 1.03, 1.41], [3.77, 2.81, 8.71], [1.83, 3.54, 0.42], [6.67, 5.25, 5.21], [4.15, 5.01, 3.83], [1.01, 2.58, 8.66], [4.29, 9.99, 1.57]], "Ta": [[6.23, 2.0, 6.79], [10.2, 7.57, 4.49], [2.24, 7.35, 3.75], [7.25, 2.51, 9.65], [4.72, 5.08, 7.16], [8.02, 5.84, 0.83], [5.05, 7.36, 9.78], [10.74, 5.82, 2.03], [2.56, 6.24, 0.48], [3.8, 0.79, 10.44], [1.84, 4.91, 8.89], [6.0, 10.46, 3.61], [0.11, 1.82, 5.72], [4.97, 4.1, 0.46], [8.99, 0.64, 7.84], [10.63, 8.11, 7.25], [0.84, 5.41, 6.07], [8.75, 4.6, 3.96], [5.43, 2.54, 3.4], [5.06, 7.69, 2.26], [5.87, 7.69, 5.44], [1.81, 9.14, 0.92], [10.34, 6.64, 9.89], [2.4, 0.08, 8.12], [8.84, 0.34, 0.67], [0.73, 0.71, 10.35], [10.11, 10.36, 3.22], [2.69, 7.46, 7.45], [7.67, 7.91, 8.16], [2.38, 0.9, 2.67], [8.03, 1.7, 4.67], [8.39, 9.43, 5.67], [1.45, 9.86, 5.21], [8.68, 3.52, 6.96], [1.8, 4.1, 3.58], [7.66, 5.2, 8.88]]}}, "density": {"method": "The volume that VASP's r²SCAN gave after the learned potential's quench.", "known_error": "Against 31 measured amorphous metals it was 3% high on average, and its root-mean-square error in a change was 9%.", "g_per_cm3": 10.1}, "resistivity": {"method": "Calculated by the Kubo–Greenwood formula, in r²SCAN without spin, by our plane-wave PAW DFT code, at 500 eV on a shifted 3×3×3 mesh. The formula's delta function is broadened to a half-width of 0.1 eV at 1/e of its height. The conductivity is averaged over the axes. The structure is VASP's relaxed one, with no thermal motion, so the temperature enters only by the Fermi function. Spin–orbit coupling, localisation beyond the cell, and a real sample's impurities, voids and surfaces are left out.", "known_error": "Our check covered only alloys that are at least half metal, which this isn't. One paper's six films of Ta, W or Mo, with over half Si and N, came out at 0.4 to 1.1 of their measured values.", "cautions": ["Some of these results are doubtful; see the notes after them."], "at_300_k_microohm_cm": 579.0, "at_other_broadenings_microohm_cm": {"0.05 eV": 682.0, "0.2 eV": 597.0, "0.4 eV": 552.0}, "notes_on_the_results": {"cautions": ["In this cell, the program found no broadening at which the conductivity is level at 300 K."]}}, "density_of_states": {"method": "Our sums over the same levels, in r²SCAN without spin, by our plane-wave PAW DFT code, each broadened by exp(−x²/s²) with s = 0.15 eV, and counting both spins.", "known_error": "It wasn't checked against measurements. A measured Sommerfeld coefficient is larger than the bare one, by the electrons' coupling to vibrations and spins.", "at_the_fermi_level_per_ev_and_atom": 0.21}, "run_times": ["r²SCAN ground state and Kubo–Greenwood sums in our DFT code (100 atoms): 144 s on 16 vCPUs (AMD EPYC)."]}